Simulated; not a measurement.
{"formula": "SrCa5Se6", "space_group": "C2/m", "property": "Seebeck coefficient against doping and temperature", "of": {"carriers": "holes"}, "method": {"name": "Boltzmann equation at a constant relaxation time, on r²SCAN's bands with spin–orbit coupling and without rVV10", "program": "The DFT code and BoltzTraP2 26.3.1", "known_error": "In our only tests with gaps over 1 eV in r²SCAN, on three oxides and TiCoSb, whose gaps reach 2.2 eV, it fell short of all 14 measured coefficients, typically by a third."}, "notes": ["BoltzTraP2 interpolated the bands from 412 k-points that symmetry leaves distinct, and misses further points near the edges by about 2 meV.", "Each mass is that of one parabolic band with as many holes and the same conductivity or Seebeck coefficient.", "The values without an axis are for grains of all orientations side by side. In so low a symmetry the axes are the conductivity's principal ones, which are found anew at each doping and temperature.", "While one sign of carrier conducts, the coefficient depends on how the relaxation time changes with energy, and not on its length. The second set of values has scattering in proportion to the density of states, which in doped crystals missed measurements by more, nearly always falling short, and sometimes had the wrong sign.", "The highest power factor is sought among the dopings of 10¹⁷ to 10²¹ per cm³ that give the coefficient the carriers' own sign, and leave the Fermi level within 0.5 eV of the gap.", "Doping only moves the Fermi level in the static crystal's bands, which is crude at 10²¹ per cm³. Phonon drag and polarons are left out, and whether the crystal can be so doped or so heated isn't calculated.", "The remaining notes are on the crystal's structure and ground state.", "The gap in r²SCAN+rVV10 is typically 20 to 30% too narrow, by our tests."], "values": {"net_doping_per_cm3": [1e+18, 1e+19, 1e+20, 1e+21], "seebeck_coefficient_microvolt_per_K": {"300 K": [489, 293, 122, 34], "600 K": [583, 386, 198, 71], "900 K": [643, 445, 254, 105]}, "seebeck_coefficient_with_scattering_by_density_of_states_microvolt_per_K": {"300 K": [433, 240, 81, 6], "600 K": [524, 327, 143, 19], "900 K": [577, 379, 188, 38]}, "seebeck_coefficient_by_axis_microvolt_per_K": {"best conducting": {"300 K": [489, 294, 122, 35], "600 K": [583, 386, 199, 71], "900 K": [643, 445, 253, 103]}, "second": {"300 K": [489, 294, 122, 34], "600 K": [583, 386, 198, 70], "900 K": [643, 445, 253, 105]}, "third": {"300 K": [488, 293, 122, 33], "600 K": [583, 386, 198, 71], "900 K": [643, 445, 254, 106]}}, "conductivity_over_relaxation_time_1e18_per_ohm_m_s": {"300 K": [0.041, 0.41, 3.9, 29], "600 K": [0.038, 0.38, 3.6, 28], "900 K": [0.034, 0.34, 3.3, 27]}, "conductivity_over_relaxation_time_by_axis_1e18_per_ohm_m_s": {"best conducting": {"300 K": [0.042, 0.41, 3.9, 29], "600 K": [0.038, 0.38, 3.6, 28], "900 K": [0.034, 0.34, 3.3, 27]}, "second": {"300 K": [0.041, 0.41, 3.9, 29], "600 K": [0.038, 0.38, 3.6, 28], "900 K": [0.034, 0.34, 3.3, 27]}, "third": {"300 K": [0.041, 0.41, 3.9, 28], "600 K": [0.038, 0.37, 3.6, 27], "900 K": [0.034, 0.34, 3.3, 26]}}, "fermi_level_below_the_valence_band_top_eV": {"300 K": [-0.08, -0.02, 0.07, 0.31], "600 K": [-0.22, -0.1, 0.04, 0.29], "900 K": [-0.39, -0.21, -0.01, 0.27]}, "conductivity_mass_in_electron_masses": {"300 K": [0.68, 0.68, 0.72, 0.99], "600 K": [0.75, 0.75, 0.78, 1.0], "900 K": [0.83, 0.83, 0.85, 1.1]}, "seebeck_mass_in_electron_masses": {"300 K": [0.96, 0.97, 0.99, 1.1], "600 K": [1.0, 1.0, 1.0, 1.2], "900 K": [1.1, 1.1, 1.1, 1.3]}, "highest_power_factor_over_relaxation_time_1e10_W_per_m_K2_s": {"300 K": 5.8, "600 K": 16, "900 K": 29}, "doping_at_that_power_factor_per_cm3": {"300 K": 8e+19, "600 K": 2e+20, "900 K": 8e+20}, "seebeck_coefficient_at_that_power_factor_microvolt_per_K": {"300 K": 136, "600 K": 137, "900 K": 117}, "gap_of_these_bands_eV": 2.38}, "structure": {"cell": {"a": 7.308, "b": 12.658, "c": 7.307, "beta": 109.48}, "sites": [["Sr", "2a", 0, 0, 0], ["Ca", "2d", 0, 0.5, 0.5], ["Ca", "4g", 0, 0.333, 0], ["Ca", "4h", 0, 0.1658, 0.5], ["Se", "4i", 0.256, 0, 0.7452], ["Se", "8j", 0.2447, 0.3295, 0.7458]], "relaxed_in": "r²SCAN+rVV10", "starting_structure": "a calculated one from the Alexandria database"}, "ground_state": {"method": "r²SCAN+rVV10", "program": "dft", "energy_above_hull_meV_per_atom": 8, "magnetic_order": "none"}, "notes_on_the_results": {"notes": ["The bands have a gap of 2.38 eV, against a gap of 2.51 eV without spin–orbit coupling.", "Within 0.3 eV of their top, the valence bands have maxima at Γ (one valley, shared by 2 bands)."]}, "run_times": {"this_property": ["r²SCAN single point, 2 runs (12 atoms): 13 s (36 k-points) and 22 s (5×5×5 k-mesh) on 4 vCPUs (AMD EPYC).", "r²SCAN single point with band energies (12 atoms, 36 k-points, bands at 84 k-points): 15 s on 16 vCPUs (AMD EPYC).", "r²SCAN single point with band energies, 2 runs (12 atoms, 36 k-points): 18 s (bands at 30 k-points) and 23 s (bands at 34 k-points) on 4 vCPUs (AMD EPYC).", "r²SCAN+SOC single point with band energies, 3 runs (12 atoms, 36 k-points): from 21 s (bands at 39 k-points) to 1.7 min (bands at 201 k-points) on 16 vCPUs, summing to 3.6 min.", "BoltzTraP2, band interpolation and Boltzmann transport (12 atoms, 11 bands, 412 irreducible k-points): 6 s on 4 vCPUs (AMD EPYC).", "BoltzTraP2, band interpolation and search for valleys (12 atoms, 11 bands, 412 irreducible k-points): 4 s on 4 vCPUs (AMD EPYC).", "Together these used 67 vCPU-minutes."]}}